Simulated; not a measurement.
{"series": "Sc(Cp)* (Cp is cyclopentadienyl, C5H5), on the clean faces of conductors", "what_changes": "the face", "about": "These values are gathered from the members' own records, and the series may have further members that aren't given here. A pair of members is compared in the methods that have both. The methods disagree on it if two put it in opposite orders, each by more than any stated margin, and it's otherwise too close to tell if one is within that margin. Signs are counted likewise. A percentage is null where the mean size is within the margin. Agreement between methods doesn't show that they're right.", "quantities": [{"quantity": "the energy of Sc(solid) + 5 CH4(g) → Sc(Cp)* + 7.5 H2(g), in eV", "methods_and_checks": ["Plane-wave PAW DFT. rev-vdW-DF2 made the structures and vibrations, from starts that learned potentials proposed, and r²SCAN+rVV10, optB88-vdW and RPBE are single points on those structures. optB88-vdW is close kin to rev-vdW-DF2, so their agreement shows little, and RPBE has no dispersion, so it binds large fragments too weakly. A star marks what is adsorbed. Each fragment is alone in its cell on a clean face, where a film that grows is crowded and rough. Energies are electronic, with no zero-point energy unless they say so. Against 9 binding energies of H, O and small molecules on Ru, Rh and Ir, derived from measurements, the mean absolute error was 0.33 eV (29% of the mean size) in rev-vdW-DF2, 0.49 (43%) in r²SCAN+rVV10, 0.33 (29%) in optB88-vdW and 0.29 (25%) in RPBE. In rev-vdW-DF2, all of them were too strong. RPBE's error is mostly that of NH₃ and two alkanes, which it binds too weakly or not at all. In rev-vdW-DF2, 7 differences between them of over 0.2 eV (0.61 on average) were 25% off, and 100% had the right sign. So rev-vdW-DF2 missed our pass mark (0.2 eV and 25%, with differences under 50% off and 85% right in sign). Trends between faces are barely tested. No measured case had a halogen, a precursor or a large ligand, or was on Mo or a compound. In all 26 whole reactions that were checked against tabulated enthalpies (of metal halides, carbonyls and RuO₄), all four methods put the way from the gaseous precursor to the film too far uphill, by a mean 1.6 to 1.9 eV a molecule (47% to 57% of the mean size). Their spread doesn't show this error, and how it's shared among the steps is unknown."], "members": [{"member": "Al₃Sc(111)", "rev-vdW-DF2": 3.57, "r²SCAN+rVV10": 4.06, "optB88-vdW": 3.52, "RPBE": 4.68}, {"member": "ScSi(010)", "rev-vdW-DF2": 4.53, "r²SCAN+rVV10": 5.07, "optB88-vdW": 4.44, "RPBE": 5.86}], "agreement": {"margin": 0.05, "all methods but RPBE": {"on_each_member's_sign": {"agree": 2, "disagree": 0}, "on_each_pair's_order": {"agree": 1, "disagree": 0}}, "all methods": {"on_each_member's_sign": {"agree": 2, "disagree": 0}, "on_each_pair's_order": {"agree": 1, "disagree": 0}}, "r²SCAN+rVV10 against rev-vdW-DF2": {"on_each_member's_sign": {"agree": 2, "disagree": 0}, "on_each_pair's_order": {"agree": 1, "disagree": 0}, "mean_difference": 0.515, "mean_absolute_difference_as_percent_of_the_mean_size": 12.7, "mean_absolute_difference_in_changes_between_members_as_percent_of_their_mean_size": 5.2}, "optB88-vdW against rev-vdW-DF2": {"on_each_member's_sign": {"agree": 2, "disagree": 0}, "on_each_pair's_order": {"agree": 1, "disagree": 0}, "mean_difference": -0.07, "mean_absolute_difference_as_percent_of_the_mean_size": 1.7, "mean_absolute_difference_in_changes_between_members_as_percent_of_their_mean_size": 4.2}, "RPBE against rev-vdW-DF2": {"on_each_member's_sign": {"agree": 2, "disagree": 0}, "on_each_pair's_order": {"agree": 1, "disagree": 0}, "mean_difference": 1.22, "mean_absolute_difference_as_percent_of_the_mean_size": 30.1, "mean_absolute_difference_in_changes_between_members_as_percent_of_their_mean_size": 22.9}}}]}